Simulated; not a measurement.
{"material": "amorphous SiO₂/largely crystalline HfO₂ with an oxide layer of 50% Ge and 50% Ho", "family": "dipole layers between amorphous silica and largely crystalline hafnia", "design": {"dopant": "Ho", "codopant": "Ge", "share": 50}, "added_cations_1e14_per_cm2": {"Ge": 3.63, "Ho": 3.63}, "method": "Learned potentials made this structure. NEP89 quenched the two films, and PET-MAD relaxed them, and then, with every mass set to 25 u, melted the middle of the stack at 5000 K, held it at 3200 K for 4.5 ps, cooled it to 1400 K in 9 ps and then to 100 K, and relaxed it. r²SCAN in our DFT code at 500 eV (PAW, Γ point, dipole correction) then relaxed it for up to 12 steps, towards 0.12 eV/Å. Atoms tagged 0 stayed where the potentials put them, and those tagged 2 moved as one body. The undoped stacks' and crystalline oxides' values were calculated beforehand in our DFT code, with the same PAW files. A threshold shift is the vacuum step of a blank, which is the same stack with a layer of HfO₂, less this stack's. The learned potential is poor for open 4f shells, so it melted Y in place of Ho, and only the DFT relaxation tells the two apart. There Ho is trivalent, with its 4f electrons held in the core, so their levels are left out of the gap.", "check_against_measurements": "This method missed its check: for six elements, differences between mean shifts were 0.32 V off, where 0.25 was allowed and predicting no change gives 0.44. That supports a large change's direction, and not its size. The other quantities are unchecked. No measured shift was compared for Ge. No measured shift was compared for Ho.", "limits": "There is no silicon channel, gate metal or fixed charge, and the layer was put at the interface by hand. The potentials have no explicit long-range electrostatics. PET-MAD's energies favour large dipoles more than r²SCAN's do, so it probably exaggerates differences between layers. The slab's free faces can set its gap. The melt's height is fixed by an assumed volume for each oxide, which the added thickness mostly repeats.", "note": "This is one small glass. Its step scatters from glass to glass by 0.6 to 1.2 V, depending on the layer, so only the mean of many is a prediction. A state's shares are as our DFT code divides it among the atoms, and another division would give other shares.", "caution": "Some of these results are doubtful; see the notes after them.", "zero_of_the_shifts": "The blank only adds HfO₂ to HfO₂, which should shift nothing, yet its vacuum step lies 0.26 ± 0.05 V from that of the stack with no layer, for an unknown cause. So the zero of these shifts is unsure by about that much, and those from the blank were mostly more negative than the measured ones. This layer's mean shift is negative from the blank and positive from the stack with no layer, so the calculation doesn't show which way it moves a threshold.", "threshold_shift_of_all_cells_V": {"mean": -0.225, "standard_error": 0.069, "cells": 126, "mean_from_the_stack_with_no_layer": 0.033}, "r2SCAN": {"vacuum_step_hafnia_less_silica_eV": -1.064, "slab_gap_eV": 4.223, "highest_filled_state_shares": {"O": 0.95, "Si": 0.04, "Hf": 0.0, "Ge": 0.0, "Ho": 0.01}, "lowest_empty_state_shares": {"O": 0.56, "Si": 0.02, "Hf": 0.19, "Ge": 0.18, "Ho": 0.06}, "threshold_shift_V": -0.758, "largest_force_left_eV_per_angstrom": 0.077, "dopants": {"Ge": {"effective_coordination_number": 4.36, "oxygen_bond_angstrom": 1.804, "share_of_its_oxygens_on_Si": 0.24, "share_of_its_oxygens_on_Hf": 0.71}, "Ho": {"effective_coordination_number": 5.67, "oxygen_bond_angstrom": 2.272, "share_of_its_oxygens_on_Si": 0.45, "share_of_its_oxygens_on_Hf": 0.55}}, "Si_O_Si_bridges": 42, "oxygens_on_one_Si": 12, "O_O_bonds": 0}, "structure_from_the_learned_potentials": {"cell_angstrom": [10.5, 10.5, 29.0], "elements": "O O Si O O O O O O Si Si Si Si O O Si O Si O O O Si Si O O Si O O Si O O O O Si O Si Si O O Si O O O O O O O O Si O O O Si O O O O Si Si Si Si O Si Si O O O O O Si O O Hf O O Hf O Hf Hf O O O Hf Hf O O Hf O Hf O Hf O O O Hf O Hf O O O O O Hf O O O O O O O O O O O O O O O O Hf O O Hf Hf O O O Hf O O Hf Hf O O O Hf O O Hf Hf O Hf Hf Hf Ge O O O Ge O Ho O Ho O O O Ge O O Ge Ho Ho O O O O", "tags": "1100100101001000111011101110101010011110011010010110010101100001001110102121212121212111222222121111122122221112111121111112112222112222122121221111111111111111111111", "positions_angstrom": [[10.236, 7.229, 13.232], [4.419, 8.752, 9.724], [0.344, 5.976, 6.106], [9.718, 9.804, 5.294], [3.9, 2.75, 10.295], [4.152, 6.838, 7.792], [7.251, 0.693, 5.178], [8.415, 5.47, 11.135], [0.529, 8.757, 7.413], [8.525, 9.857, 10.643], [0.458, 9.596, 8.785], [3.5, 6.407, 6.365], [4.088, 6.722, 14.769], [6.832, 5.11, 6.656], [0.654, 3.058, 7.837], [5.507, 4.121, 6.524], [7.172, 9.908, 9.678], [10.097, 8.86, 13.2], [7.622, 5.876, 8.869], [6.113, 8.684, 7.798], [1.485, 2.042, 10.359], [5.323, 3.228, 9.653], [6.979, 5.768, 10.378], [4.323, 5.068, 5.909], [3.25, 8.04, 11.689], [3.052, 9.111, 10.48], [9.152, 1.608, 13.927], [5.189, 3.599, 8.032], [0.416, 2.193, 9.188], [5.562, 2.706, 5.652], [5.468, 6.286, 15.591], [8.28, 10.356, 7.382], [8.577, 0.927, 11.038], [6.818, 10.139, 8.065], [4.544, 0.043, 5.262], [2.884, 1.779, 11.105], [7.621, 1.486, 14.342], [6.097, 6.979, 11.077], [9.658, 9.304, 9.646], [5.759, 1.071, 5.815], [3.595, 9.379, 7.413], [4.55, 6.488, 13.213], [6.299, 2.021, 10.222], [9.48, 6.137, 7.035], [2.645, 1.898, 12.687], [8.721, 3.647, 7.386], [3.735, 7.748, 5.403], [1.703, 9.016, 9.662], [0.486, 8.895, 5.779], [9.802, 3.174, 10.012], [2.23, 3.062, 15.316], [1.92, 6.02, 6.583], [4.563, 8.34, 8.217], [7.91, 3.221, 11.9], [1.916, 9.595, 5.334], [5.887, 4.568, 10.352], [0.292, 7.362, 5.209], [4.94, 7.634, 12.112], [7.294, 1.803, 11.514], [8.717, 0.44, 5.91], [3.476, 9.358, 5.784], [0.119, 4.393, 5.627], [10.071, 3.192, 6.621], [9.18, 4.017, 11.31], [9.642, 1.796, 5.909], [0.574, 0.648, 8.409], [2.862, 5.829, 15.336], [3.27, 0.153, 11.006], [6.699, 1.287, 12.97], [8.234, 5.179, 7.523], [8.883, 9.123, 12.057], [5.866, 0.78, 7.412], [6.638, 5.912, 22.295], [10.433, 6.344, 16.047], [4.89, 7.026, 22.004], [9.582, 5.628, 14.163], [6.637, 4.54, 23.767], [4.84, 4.344, 19.768], [1.391, 3.249, 23.395], [3.002, 8.334, 19.871], [3.14, 4.54, 23.766], [6.564, 0.185, 20.241], [8.39, 8.499, 23.391], [3.52, 1.657, 18.628], [1.392, 9.754, 21.808], [1.655, 6.074, 18.151], [8.61, 4.7, 19.604], [5.638, 2.646, 19.123], [3.138, 5.912, 22.292], [3.139, 9.79, 23.767], [10.14, 0.666, 22.291], [10.139, 4.542, 23.768], [3.14, 2.099, 23.822], [6.64, 7.349, 23.82], [1.333, 9.68, 19.589], [1.391, 4.504, 21.811], [10.207, 7.381, 17.867], [6.646, 5.366, 20.021], [7.467, 0.326, 15.539], [8.88, 8.927, 17.346], [8.55, 6.209, 18.223], [8.388, 4.504, 21.812], [8.39, 3.248, 23.395], [0.972, 3.538, 17.819], [10.14, 2.101, 23.819], [3.139, 7.348, 23.817], [4.89, 1.777, 22.004], [10.14, 7.352, 23.819], [0.011, 4.081, 15.034], [6.707, 8.39, 19.186], [10.087, 8.52, 19.62], [8.388, 9.754, 21.807], [3.618, 8.298, 14.947], [10.162, 0.521, 19.952], [10.172, 0.915, 16.501], [3.272, 0.38, 20.219], [8.389, 7.028, 22.003], [1.382, 8.704, 17.731], [7.673, 5.27, 14.437], [6.789, 2.358, 17.451], [3.644, 0.699, 15.091], [4.517, 2.435, 16.931], [10.086, 1.886, 18.345], [6.639, 0.663, 22.294], [10.182, 3.249, 19.969], [1.751, 0.807, 18.226], [10.139, 9.792, 23.76], [1.391, 8.499, 23.391], [4.889, 9.75, 21.81], [1.391, 1.78, 22.004], [8.265, 9.745, 19.489], [1.309, 4.436, 19.674], [4.89, 4.502, 21.809], [6.64, 2.099, 23.82], [6.64, 9.79, 23.766], [4.89, 8.496, 23.393], [3.077, 5.715, 20.243], [8.389, 1.78, 22.003], [3.139, 0.663, 22.295], [1.417, 4.82, 16.245], [1.389, 7.029, 22.002], [4.987, 9.428, 19.678], [10.139, 5.914, 22.295], [4.89, 3.248, 23.393], [6.274, 4.539, 15.241], [0.988, 9.702, 13.053], [8.128, 0.859, 18.236], [10.234, 4.228, 12.529], [9.051, 10.152, 16.04], [9.494, 9.15, 14.701], [6.34, 6.625, 17.727], [8.486, 3.282, 18.135], [3.167, 9.511, 16.682], [4.43, 5.581, 18.266], [5.271, 9.068, 12.699], [3.048, 3.241, 19.746], [3.865, 2.469, 15.289], [10.264, 5.783, 20.122], [7.054, 2.702, 15.324], [3.197, 6.872, 18.783], [0.615, 2.397, 13.79], [3.303, 9.95, 13.291], [4.335, 7.985, 17.852], [6.492, 4.409, 17.011], [4.653, 0.043, 18.048], [4.844, 3.726, 14.483]]}, "structure_after_r2SCAN": {"cell_angstrom": [10.5, 10.5, 29.0], "elements": "O O Si O O O O O O Si Si Si Si O O Si O Si O O O Si Si O O Si O O Si O O O O Si O Si Si O O Si O O O O O O O O Si O O O Si O O O O Si Si Si Si O Si Si O O O O O Si O O Hf O O Hf O Hf Hf O O O Hf Hf O O Hf O Hf O Hf O O O Hf O Hf O O O O O Hf O O O O O O O O O O O O O O O O Hf O O Hf Hf O O O Hf O O Hf Hf O O O Hf O O Hf Hf O Hf Hf Hf Ge O O O Ge O Ho O Ho O O O Ge O O Ge Ho Ho O O O O", "tags": "1100100101001000111011101110101010011110011010010110010101100001001110102121212121212111222222121111122122221112111121111112112222112222122121221111111111111111111111", "positions_angstrom": [[10.382, 7.229, 13.021], [4.413, 8.74, 9.718], [0.344, 5.976, 6.106], [9.718, 9.804, 5.294], [3.965, 2.755, 10.284], [4.152, 6.838, 7.792], [7.251, 0.693, 5.178], [8.469, 5.479, 11.109], [0.529, 8.757, 7.413], [8.55, 9.852, 10.594], [0.458, 9.596, 8.785], [3.5, 6.407, 6.365], [4.304, 6.748, 14.633], [6.832, 5.11, 6.656], [0.654, 3.058, 7.837], [5.507, 4.121, 6.524], [7.163, 9.904, 9.681], [10.254, 8.857, 13.048], [7.649, 5.881, 8.856], [6.113, 8.684, 7.798], [1.53, 2.051, 10.335], [5.373, 3.25, 9.636], [7.029, 5.781, 10.36], [4.323, 5.068, 5.909], [3.298, 8.043, 11.676], [3.046, 9.111, 10.474], [9.308, 1.553, 13.723], [5.189, 3.599, 8.032], [0.437, 2.188, 9.181], [5.562, 2.706, 5.652], [5.691, 6.303, 15.428], [8.28, 10.356, 7.382], [8.671, 0.946, 10.877], [6.818, 10.139, 8.065], [4.544, 0.043, 5.262], [2.939, 1.778, 11.058], [7.786, 1.446, 14.171], [6.175, 7.04, 10.964], [9.64, 9.243, 9.585], [5.759, 1.071, 5.815], [3.595, 9.379, 7.413], [4.732, 6.509, 13.077], [6.387, 2.052, 10.127], [9.48, 6.137, 7.035], [2.74, 1.884, 12.644], [8.721, 3.647, 7.386], [3.735, 7.748, 5.403], [1.695, 9.021, 9.669], [0.486, 8.895, 5.779], [9.838, 3.183, 9.976], [2.428, 3.094, 15.145], [1.92, 6.02, 6.583], [4.563, 8.34, 8.217], [7.982, 3.219, 11.844], [1.916, 9.595, 5.334], [5.93, 4.585, 10.351], [0.292, 7.362, 5.209], [5.022, 7.688, 11.991], [7.393, 1.807, 11.399], [8.717, 0.44, 5.91], [3.476, 9.358, 5.784], [0.119, 4.393, 5.627], [10.071, 3.192, 6.621], [9.244, 4.032, 11.267], [9.642, 1.796, 5.909], [0.574, 0.648, 8.409], [3.091, 5.843, 15.182], [3.319, 0.163, 10.937], [6.822, 1.234, 12.836], [8.234, 5.179, 7.523], [8.957, 9.179, 12.019], [5.866, 0.78, 7.412], [6.905, 5.924, 22.056], [10.666, 6.386, 15.846], [5.156, 7.038, 21.764], [9.763, 5.655, 14.026], [6.904, 4.552, 23.528], [5.11, 4.362, 19.532], [1.658, 3.261, 23.156], [3.263, 8.358, 19.637], [3.407, 4.552, 23.526], [6.834, 0.203, 19.998], [8.657, 8.511, 23.151], [3.762, 1.685, 18.409], [1.659, 9.766, 21.569], [1.92, 6.103, 17.932], [8.868, 4.73, 19.365], [5.892, 2.657, 18.914], [3.405, 5.924, 22.053], [3.406, 9.802, 23.528], [10.406, 0.678, 22.052], [10.406, 4.554, 23.528], [3.406, 2.111, 23.582], [6.906, 7.361, 23.58], [1.593, 9.702, 19.362], [1.658, 4.516, 21.572], [10.467, 7.403, 17.677], [6.906, 5.398, 19.772], [7.669, 0.282, 15.362], [9.149, 8.977, 17.182], [8.798, 6.23, 17.987], [8.654, 4.516, 21.573], [8.657, 3.26, 23.155], [1.233, 3.558, 17.616], [10.406, 2.113, 23.58], [3.405, 7.36, 23.578], [5.156, 1.789, 21.765], [10.406, 7.364, 23.579], [0.176, 4.094, 14.917], [6.975, 8.404, 18.953], [10.361, 8.536, 19.424], [8.655, 9.766, 21.568], [3.816, 8.317, 14.802], [10.422, 0.544, 19.714], [10.403, 0.989, 16.243], [3.535, 0.398, 19.983], [8.656, 7.04, 21.764], [1.642, 8.726, 17.518], [7.863, 5.271, 14.272], [7.031, 2.361, 17.258], [3.836, 0.716, 14.949], [4.732, 2.49, 16.727], [10.334, 1.923, 18.132], [6.906, 0.675, 22.055], [10.453, 3.275, 19.749], [2.011, 0.819, 17.987], [10.406, 9.804, 23.521], [1.657, 8.511, 23.152], [5.156, 9.762, 21.57], [1.658, 1.792, 21.765], [8.528, 9.758, 19.259], [1.581, 4.463, 19.453], [5.157, 4.514, 21.57], [6.907, 2.111, 23.581], [6.907, 9.802, 23.526], [5.157, 8.508, 23.154], [3.345, 5.745, 20.011], [8.656, 1.792, 21.764], [3.406, 0.675, 22.056], [1.633, 4.841, 16.054], [1.656, 7.041, 21.763], [5.266, 9.449, 19.443], [10.405, 5.926, 22.056], [5.157, 3.26, 23.154], [6.469, 4.536, 15.065], [1.141, 9.687, 12.849], [8.396, 0.881, 17.998], [10.34, 4.226, 12.444], [9.287, 10.189, 15.859], [9.749, 9.117, 14.586], [6.599, 6.636, 17.525], [8.733, 3.301, 17.926], [3.44, 9.541, 16.521], [4.692, 5.608, 18.04], [5.35, 9.131, 12.55], [3.314, 3.276, 19.518], [4.061, 2.492, 15.094], [10.529, 5.812, 19.872], [7.253, 2.682, 15.14], [3.47, 6.897, 18.553], [0.737, 2.416, 13.711], [3.409, 9.963, 13.198], [4.625, 8.017, 17.643], [6.737, 4.417, 16.826], [4.932, 0.084, 17.828], [5.056, 3.73, 14.278]]}, "notes_on_the_results": {"known_limit": "Where our DFT code holds a lanthanide's 4f shell in the core, it uses pslibrary's PAW files with an added f projector. That projector was set by agreement with VASP, so a repeat in VASP isn't wholly independent. "}, "run_times": ["melt and quench of 2 cells with the learned potential PET-MAD, 64 runs (166 atoms): 2,345 to 5,804 s each on 4 vCPUs (AMD EPYC, Intel Xeon).", "r²SCAN relaxation in our DFT code, 127 runs (166 atoms): 104 to 1,293 s each on 16 vCPUs (AMD EPYC, Intel Xeon).", "HSE06 single point in our DFT code, 4 runs (166 atoms): 643 to 992 s each on 16 vCPUs (AMD EPYC)."]}